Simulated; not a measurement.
{"formula": "MoCrIr2", "space_group": "P4/mmm", "property": "relaxed structure and formation energy", "method": {"name": "r²SCAN", "program": "dft", "known_error": "On magnetic metals in our tests, it missed measured formation enthalpies by 0.08 eV per atom and volumes by 2% on average. Its competing phases and elements may have used any of our builds. Put on one zero, their energies agreed within 0.13 meV per atom in nine of ten, but about one magnetic run in fifty ended in another state."}, "notes": ["A learned potential took the relaxation's first steps, and DFT finished it. No distortion of lower symmetry was looked for, except any that an order of spins or orbitals brings, so the crystal may be unstable against one.", "The values with spin–orbit coupling rest on a further run, with no atom moved and the spins started along c. All the others leave it out.", "The hull is built from a list of measured and predicted phases of these elements, in the same method. Most of those were relaxed by a learned potential and then loosely by DFT, which in a few left the potential's cell as it was.", "In our tests the cohesive energies of 22 transition metals missed by 0.4 eV per atom on average, and a compound carries its elements' errors in proportion.", "The states at the Fermi level are averaged over about 0.1 eV.", "The formation energy is relative to bcc Mo, antiferromagnetic bcc Cr and fcc Ir.", "Our list of phases has no other structure of this formula, so none was compared.", "r²SCAN puts the magnetic metals Cr, Fe and Co too low in energy beside many of their compounds, so one that has been made can seem unstable, most of all where that element is among its competing phases. In our tests, the formation energies of CoSb, Co₂P, Zr₂Co, HfCo₂, FeGe, FeSi and Cr₃Si lay about 0.1 to 0.2 eV per atom above measured ones, but those of Pt's alloys with Cr or Fe (CrPt₃, FePt, FePt₃ and Fe₃Pt) lay about as far below.", "r²SCAN can give a metal moments that are too large, or that the real one lacks, and can choose the wrong order."], "values": {"formation_energy_eV_per_atom": -0.267, "energy_above_hull_meV_per_atom": 28, "cohesive_energy_eV_per_atom": 6.11, "band_gap_eV": 0.0, "states_at_fermi_level_per_eV_per_atom": 0.71, "unenhanced_sommerfeld_coefficient_mJ_per_K2_per_mol_of_atoms": 1.68, "density_g_per_cm3": 15.52, "volume_Å3_per_atom": 14.24, "magnetic_order": "antiferromagnetic", "kind_of_order_is_decided_in_this_method": true, "net_moment_μB_per_formula_unit": 0.0, "formation_energy_with_spin_orbit_eV_per_atom": -0.265, "band_gap_with_spin_orbit_eV": 0.0, "states_at_fermi_level_with_spin_orbit_per_eV_per_atom": 0.73, "dimensions_of_bonding": 3, "is_polar": false, "nearest_neighbours_Å": {"Cr–Ir": 2.69, "Mo–Ir": 2.73}, "neighbours": {"Mo": "8 Ir at 2.73 Å and 4 Mo at 2.75 Å [cuboctahedron]", "Cr": "8 Ir at 2.69 Å and 4 Cr at 2.75 Å [cuboctahedron]", "Ir": "4 Cr at 2.69 Å, 4 Mo at 2.73 Å and 4 Ir at 2.75 Å [cuboctahedron]"}, "shortest_distances_of_other_pairs_Å": {"Mo–Cr": 3.77}, "lowest_mixture_of_other_formulas": [{"formula": "CrIr", "space_group": "Pmma", "share_of_atoms": 0.5, "formation_energy_eV_per_atom": -0.249, "structure_is_by_analogy": true}, {"formula": "MoIr", "space_group": "Pmma", "share_of_atoms": 0.5, "formation_energy_eV_per_atom": -0.34, "structure_is_from": "the Materials Project"}], "energy_above_that_mixture_meV_per_atom": 28}, "structure": {"cell": {"a": 2.748, "c": 7.539}, "sites": [["Mo", "1a", 0, 0, 0], ["Cr", "1b", 0, 0, 0.5], ["Ir", "2h", 0.5, 0.5, 0.2538]], "relaxed_in": "r²SCAN", "before_relaxation": {"source": "a calculated one from the Alexandria database", "space_group": "P4/mmm", "cell": {"a": 2.717, "c": 7.649}, "sites": [["Mo", "1a", 0, 0, 0], ["Cr", "1b", 0, 0, 0.5], ["Ir", "2h", 0.5, 0.5, 0.2652]]}}, "run_times": {"relaxation_and_ground_state": ["The learned potential PET-OMat, first guess at the structure, which DFT may not use (4 atoms): 10 s on 4 vCPUs (AMD EPYC).", "r²SCAN single point, 15 runs: from 4 s (4 atoms, 588 k-points, light settings) to 41 s (8 atoms, 810 k-points, spin-polarised) on 4 vCPUs, summing to 3.2 min.", "r²SCAN single point, 3 runs (16 atoms, spin-polarised, light settings): from 8 s (150 k-points) to 20 s (320 k-points) on 16 vCPUs, summing to 39 s.", "r²SCAN relaxation (4 atoms, 726 k-points, spin-polarised, 7 steps): 25 s on 4 vCPUs (Intel Xeon).", "r²SCAN relaxation, 4 runs (spin-polarised): from 18 s (8 atoms, 384 k-points, 5 steps) to 37 s (8 atoms, 810 k-points, 5 steps) on 16 vCPUs (Intel Xeon), summing to 95 s.", "r²SCAN single point with band energies (8 atoms, 810 k-points, bands at 175 k-points, spin-polarised): 19 s on 16 vCPUs (Intel Xeon).", "r²SCAN single point with density of states (8 atoms, 216 k-points, 1,728-point k-mesh for the density of states, spin-polarised): 25 s on 16 vCPUs (Intel Xeon).", "r²SCAN+SOC single point with density of states (8 atoms, 216 k-points, 1,728-point k-mesh for the density of states): 29 s on 16 vCPUs (Intel Xeon).", "Together these used 71 vCPU-minutes."]}}